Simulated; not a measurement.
{"title": "On fluorinated α-Al₂O₃(0001), with 15.3 F per nm², one Al atom takes 2 NH₃", "sort": "ligand addition", "process": "A model of a step in thermal atomic layer etching. Materials and reagents are varied systematically, so this pair needn't be a known or workable etch.", "surface": "fluorinated α-Al₂O₃(0001), with 15.3 F per nm². The reacting atom is one of the top Al atoms, chosen for its bonds to F. It starts with 3 O and 3 F as neighbours, of which no F is terminal.", "notation": "Each energy is that of its equation's right side less the left, so it's negative where energy is released. What isn't in square brackets is a gas.", "series": [{"series": "On fluorides and fluorinated surfaces, a metal atom takes 2 NH₃", "what_changes": "the surface", "here": "fluorinated α-Al₂O₃(0001), with 15.3 F per nm²"}, {"series": "On surfaces of Al₂O₃ that end in a halide, a metal atom takes 2 NH₃", "what_changes": "the face or the site", "here": "fluorinated α-Al₂O₃(0001), with 15.3 F per nm²"}, {"series": "On fluorinated α-Al₂O₃(0001), with 15.3 F per nm², one Al atom takes 2 of a neutral base", "what_changes": "the ligand", "here": "NH₃"}, {"series": "On fluorinated α-Al₂O₃(0001), with 15.3 F per nm², one Al atom takes one NH₃ after another", "what_changes": "their number", "here": 2}], "method": {"slab": "The slab was cut from the bulk crystal, with 4 Al–O₃–Al layers, of which the lowest is held. Each outer Al and its three O were replaced by three F. Its back has the same ending, which is held too. For this record DFT relaxed all but the 28 held atoms of the slab's 126 (Al₄₂O₄₂F₄₂), in a periodic cell of 12.58 by 12.58 Å at 120° (1.37 nm²) that is 25 Å high.", "dft": "Plane-wave PAW DFT in our DFT code, with a cutoff of 570 eV (around which the plane waves fade out), the Γ point alone, Gaussian smearing of 0.02 eV and a dipole correction. Each gas is one molecule in a box, at the same cutoff. Structures were converged on r²SCAN+rVV10's own forces, to 0.03 eV/Å unless a doubt says otherwise, by our optimiser, in which a learned potential only chooses the next point. Each energy is then a single point with a search for lower electronic states, magnetic ones included. The values in HSE06-D3(BJ), rev-vdW-DF2, RPBE and ωB97M-V are such single points on r²SCAN+rVV10's structures, and not those methods' own minima or saddles. RPBE has no dispersion term, so can put a state that dispersion binds, as it does a large adsorbed molecule, far too high.", "search": "Each changed surface was searched with the potential PET-MAD-S 1.6, learned from r²SCAN without spin, with D3(BJ) added, in 432 to 480 relaxations from random starts, short hot dynamics, ligands placed anew and hops of anions. Only forms in which every ligand is whole and bonded to the reacting atom, and no other metal atom has moved by over 1.6 Å, were counted. Those counts include a deeper search, from new starts and with more moves of anions, for the surface with 2 NH₃ on its Al atom and the surface without its Al atom and 3 F. The vacancy was also searched without the limit on moves, which gained 0.1 eV at most. Molecules' shapes and spins were searched with the learned potential OrbMol-v2. DFT relaxed the lowest one or few of each, and its own lowest is given. A lower form may exist."}, "known_errors": ["This sort of step hasn't been checked against measurements on surfaces.", "A search with twice the effort and another seed led DFT to a form of one of the changed surfaces over 0.1 eV lower in 11 of 46 repeated cases (by up to 1.33 eV). Those repeats were made without any deeper search. On halides, slabs with 1.5 to 2.1 times the atoms changed 12 cases' energies by 0.076 eV on average (2.1% of their mean size), and by at most 0.22. VASP, on the same structures and where it found the same total moments, changed 26 cases' energies by 0.035 eV on average (1.3% of their mean size), and by at most 0.18. A finer k-mesh changed 24 cases' energies by 0.007 eV on average (0.2% of their mean size), and by at most 0.08.", "With two or more ligands on the atom, one search alone can miss a far lower form. ", "Molecules and crystals passed our check of the changes between like cases, against measured or tabulated enthalpies, which include the vibrations that these energies lack. r²SCAN+rVV10's mean errors, with their shares of the enthalpies' mean size, were 0.17 eV (5%) for 19 sublimations of halides, 0.10 eV (9%) for 13 gaseous dimers and adducts, 0.31 eV (33%) for 9 gas reactions that each exchange two to four F for Cl (half of it from InF₃ alone) and 0.33 eV (35%) for 4 reactions that form gaseous acetylacetonates. In the first two groups its values mostly lie above the enthalpies. On r²SCAN+rVV10's structures the four shares were 4, 8, 50 and 52% in HSE06-D3(BJ); 11, 10, 39 and 46% in rev-vdW-DF2; 43, 42, 41 and 53% in RPBE; 4, 5, 35 and 24% in ωB97M-V.", "Energies are electronic ones, extrapolated to no smearing, with no zero-point, thermal or entropy terms and no spin–orbit coupling. They hold for this slab and coverage, and the slab's size wasn't varied for this case.", "These are differences between minima. No barrier was calculated, nor any decomposition of the ligands, and each gas is the one written molecule, though some would condense or form larger ones."], "doubts": ["Its metal atoms are sixfold, under a closed layer of bridging F, so it's probably far less reactive than a rough fluorinated surface."], "values": [{"quantity": "energy for the atom to leave with its ligands", "definition": "[the surface with 2 NH₃ on its Al atom] → [the surface without its Al atom and 3 F] + AlF₃(NH₃)₂", "eV": {"r²SCAN+rVV10": 2.5, "HSE06-D3(BJ)": 2.24, "rev-vdW-DF2": 1.95, "RPBE": 0.24, "ωB97M-V": 2.44}, "agreement": "The 4 methods with dispersion agree on the sign, and span 0.55 eV, or 22% of r²SCAN+rVV10's value. RPBE, without dispersion, has the same sign as r²SCAN+rVV10."}, {"quantity": "energy for the atom to leave as its plain halide", "definition": "[the starting surface] → [the surface without its Al atom and 3 F] + AlF₃", "eV": {"r²SCAN+rVV10": 4.86, "HSE06-D3(BJ)": 4.6, "rev-vdW-DF2": 4.01, "RPBE": 2.45, "ωB97M-V": 4.67}, "agreement": "The 4 methods with dispersion agree on the sign, and span 0.85 eV, or 17% of r²SCAN+rVV10's value. RPBE, without dispersion, has the same sign as r²SCAN+rVV10."}, {"quantity": "energy of the whole removal from this site", "definition": "[the starting surface] + 2 NH₃ → [the surface without its Al atom and 3 F] + AlF₃(NH₃)₂", "eV": {"r²SCAN+rVV10": 2.01, "HSE06-D3(BJ)": 1.89, "rev-vdW-DF2": 1.46, "RPBE": 0.34, "ωB97M-V": 1.96}, "agreement": "The 4 methods with dispersion agree on the sign, and span 0.55 eV, or 27% of r²SCAN+rVV10's value. RPBE, without dispersion, has the same sign as r²SCAN+rVV10."}], "notes": ["DFT gave no minimum for the Al atom with 1 NH₃ on it. As it relaxed the proposed forms, a ligand was no longer bonded to the reacting atom. So the values that need it aren't given.", "With 2 NH₃, the Al atom has moved 1.6 Å from its site, and is already partly removed."], "states": {"about": "All of these are r²SCAN+rVV10's, unless a key names another method. An atom's number is its place in the cell, and a bonded neighbour is any atom within about 1.3 times the sum of the covalent radii. A slab's gap and edges are those of the whole thin slab at its k-points, surface states and underside included, so they aren't the material's own. Where a molecule has no bound empty level, its LUMO is a state of its box. The dipole is the whole cell's, and is positive where its positive end is on top. Numbers differ from state to state. Positions are those of the reacting atom, its ligands and their bonded neighbours, or of the atoms around a vacancy, with the vacuum along +z.", "each": [{"state": "the starting surface", "formula": "Al₄₂O₄₂F₄₂", "bonded_neighbours_Å": {"Al104": "F113 1.76, F116 1.76, F120 1.76, O79 1.92, O74 1.92, O73 1.92"}, "bonds_that_tie_it_to_the_surface_Å": {"Al104": [1.76, 1.76, 1.76, 1.92, 1.92, 1.92]}, "bader_charges_e": {"Al104": 2.62}, "gap_eV": {"r²SCAN+rVV10": 7.71, "HSE06-D3(BJ)": 8.7}, "band_edges_from_the_vacuum_eV": {"r²SCAN+rVV10": {"highest_filled": -9.32, "lowest_empty": -1.61}, "HSE06-D3(BJ)": {"highest_filled": -10.19, "lowest_empty": -1.5}}, "dipole_e_Å": -0.04, "positions_Å": "O73 1.11 0.96 10.24; O74 0.28 -1.44 10.24; O79 -1.39 0.48 10.24; Al104 0.00 0.00 11.48; F113 1.52 -0.31 12.31; F116 -1.03 -1.15 12.31; F120 -0.49 1.47 12.31"}, {"state": "the surface with 2 NH₃ on its Al atom", "formula": "Al₄₂N₂H₆O₄₂F₄₂", "other_starts_relaxed_by_dft_lie_higher_by_eV": [0.03, 0.28], "bonded_neighbours_Å": {"Al104": "F120 1.70, F116 1.73, F113 1.74, N131 2.02, N127 2.03"}, "bonds_that_tie_it_to_the_surface_Å": {"Al104": [1.7, 1.73, 1.74]}, "ligands'_bonds_to_metal_atoms_Å": ["NH₃: N127–Al104 2.03", "NH₃: N131–Al104 2.02"], "rise_from_its_starting_place_Å": 1.63, "bader_charges_e": {"Al104": 2.61, "N127": -1.25, "N131": -1.25, "sum over the ligands": 0.1}, "gap_eV": {"r²SCAN+rVV10": 4.9, "HSE06-D3(BJ)": 5.53}, "band_edges_from_the_vacuum_eV": {"r²SCAN+rVV10": {"highest_filled": -5.7, "lowest_empty": -0.8}, "HSE06-D3(BJ)": {"highest_filled": -6.6, "lowest_empty": -1.07}}, "dipole_e_Å": 2.21, "positions_Å": "Al104 -0.03 0.08 13.11; F113 1.46 -0.40 12.37; F116 -0.98 -1.16 12.40; F120 -0.45 1.58 12.42; N127 -1.57 0.04 14.44; H128 -2.34 0.36 13.84; H129 -1.58 0.62 15.27; H130 -1.81 -0.91 14.71; N131 1.22 0.80 14.52; H132 1.80 1.45 13.97; H133 1.87 0.09 14.86; H134 0.87 1.31 15.32"}, {"state": "NH₃", "formula": "NH₃", "bader_charges_e": {"N1": -1.05}}, {"state": "the surface without its Al atom and 3 F", "formula": "Al₄₁O₄₂F₃₉", "bonded_neighbours_Å": {"O74": "Al96 1.75, Al70 1.79, Al62 1.88", "O79": "Al92 1.75, Al69 1.79, Al62 1.88", "O73": "Al95 1.75, Al67 1.79, Al62 1.88", "Al96": "O74 1.75, O78 1.82, O83 1.86, F112 1.85, F118 1.86", "Al92": "O79 1.75, O76 1.82, O82 1.86, F106 1.85, F116 1.86", "Al95": "O73 1.75, O81 1.82, O88 1.86, F115 1.85, F111 1.86", "F116": "Al103 1.78, Al92 1.86", "F111": "Al99 1.78, Al95 1.86"}, "gap_eV": {"r²SCAN+rVV10": 6.72, "HSE06-D3(BJ)": 7.78}, "dipole_e_Å": 0.28, "positions_Å": "O73 7.45 11.89 10.23; O74 6.58 9.39 10.23; O79 4.84 11.39 10.23; Al92 4.46 12.93 10.98; Al95 8.96 11.46 10.98; Al96 5.44 8.29 10.98; F111 8.82 12.80 12.26; F116 3.37 12.13 12.26"}, {"state": "AlF₃(NH₃)₂", "formula": "AlN₂H₆F₃", "bonded_neighbours_Å": {"Al1": "F4 1.69, F2 1.69, F3 1.69, N9 2.06, N5 2.07"}, "bader_charges_e": {"Al1": 2.6, "F2": -0.9, "F3": -0.9, "F4": -0.9, "N5": -1.18, "N9": -1.17}, "homo_lumo_gap_eV": {"r²SCAN+rVV10": 7.14, "HSE06-D3(BJ)": 7.84}, "positions_Å": "Al1 8.94 8.30 7.94; F2 8.36 9.24 9.22; F3 10.03 8.97 6.83; F4 8.43 6.70 7.76; N5 10.52 7.68 9.11; H6 11.39 7.74 8.61; H7 10.39 6.71 9.40; H8 10.59 8.25 9.95; N9 7.37 8.93 6.76; H10 6.57 9.18 7.33; H11 7.08 8.20 6.12; H12 7.63 9.75 6.21"}, {"state": "AlF₃", "formula": "AlF₃", "bonded_neighbours_Å": {"Al1": "F4 1.63, F3 1.63, F2 1.63"}, "bader_charges_e": {"Al1": 2.6, "F4": -0.87}}]}, "run_times": ["r²SCAN+rVV10 relaxation in our DFT code, with the learned potential PET-MAD choosing the steps, 7 runs (122 to 134 atoms): 31 to 237 s each on 16 vCPUs (AMD EPYC, Intel Xeon).", "r²SCAN+rVV10 single point in our DFT code, with a search for lower electronic states, 7 runs (122 to 134 atoms): 44 to 171 s each on 16 vCPUs (AMD EPYC, Intel Xeon).", "search for low forms with the learned potential PET-MAD and D3(BJ), 7 runs (122 to 134 atoms): 1,053 to 4,270 s each on 16 vCPUs (AMD EPYC, Intel Xeon).", "search for low forms with the learned potential PET-MAD and D3(BJ) (126 atoms): 1,660 s on 32 vCPUs (Intel Xeon).", "rev-vdW-DF2 single point in our DFT code, with a search for lower electronic states, 4 runs (122 to 134 atoms): 33 to 124 s each on 16 vCPUs (AMD EPYC, Intel Xeon).", "RPBE single point in our DFT code, with a search for lower electronic states, 4 runs (122 to 134 atoms): 27 to 71 s each on 16 vCPUs (AMD EPYC, Intel Xeon).", "HSE06-D3(BJ) single point in our DFT code, with a search for lower electronic states, 3 runs (122 to 126 atoms): 11 to 13 s each on one H200.", "ωB97M-V single point in our DFT code, with a search for lower electronic states, 3 runs (122 to 126 atoms): 25 to 26 s each on one H200.", "HSE06-D3(BJ) single point in our DFT code, with a search for lower electronic states (134 atoms): 291 s on 16 vCPUs (Intel Xeon).", "ωB97M-V single point in our DFT code, with a search for lower electronic states (134 atoms): 638 s on 16 vCPUs (AMD EPYC).", "search for a molecule's low forms with the learned potential OrbMol-v2, 3 runs (4 to 12 atoms): 17 to 33 s each on 8 vCPUs (AMD EPYC).", "r²SCAN+rVV10 relaxation of a molecule in our DFT code, with the learned potential OrbMol-v2 choosing the steps, 3 runs (4 to 12 atoms): 13 to 33 s each on 16 vCPUs (AMD EPYC).", "r²SCAN+rVV10 single point of a molecule in our DFT code, with a search for lower electronic states, 3 runs (4 to 12 atoms): 29 to 55 s each on 8 vCPUs (AMD EPYC).", "rev-vdW-DF2 single point of a molecule in our DFT code, with a search for lower electronic states, 3 runs (4 to 12 atoms): 18 to 42 s each on 8 vCPUs (AMD EPYC).", "RPBE single point of a molecule in our DFT code, with a search for lower electronic states, 3 runs (4 to 12 atoms): 10 to 26 s each on 8 vCPUs (AMD EPYC).", "HSE06-D3(BJ) single point of a molecule in our DFT code, with a search for lower electronic states, 2 runs (4 atoms): 20 to 23 s each on 8 vCPUs (AMD EPYC).", "ωB97M-V single point of a molecule in our DFT code, with a search for lower electronic states, 2 runs (4 atoms): 63 to 68 s each on 8 vCPUs (AMD EPYC).", "HSE06-D3(BJ) single point of a molecule in our DFT code, with a search for lower electronic states (12 atoms): 14 s on one H100.", "ωB97M-V single point of a molecule in our DFT code, with a search for lower electronic states (12 atoms): 18 s on one H200."]}